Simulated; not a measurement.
{"formula": "Zr2CoRhBi2", "space_group": "Pm", "property": "electric field gradients and quadrupole couplings", "method": {"name": "r²SCAN", "program": "dft", "known_error": "In our tests on 74 crystals, 83 quadrupole couplings of various elements lay typically 10% from the measured ones, and within 25% four times in five, though small ones can be far off."}, "notes": ["The gradients are for atoms at rest. Vzz is the tensor's principal value of largest size. A coupling is the size of eQVzz/h, for the isotope's tabulated quadrupole moment Q (Stone, IAEA, INDC(NDS)-0833, 2021, and for Bi arXiv:2503.19488). A site's number counts its element's sites in the structure's order. The gradients are calculated with harder PAW data than usual, which can change the gradients at elements other than Bi by about a tenth.", "Spin–orbit coupling is left out, which can move the gradients at and beside Bi. In our tests it moved some heavy elements' by next to nothing, and Bi's in Bi₂Se₃ by over half.", "The remaining notes are on the crystal's structure and ground state.", "r²SCAN puts the magnetic metals Cr, Fe and Co too low in energy beside many of their compounds, so one that has been made can seem unstable, most of all where that element is among its competing phases."], "caution": "Some of these results are doubtful; see the notes after them.", "structure": {"cell": {"a": 7.722, "b": 4.451, "c": 14.776, "beta": 99.9}, "sites": [["Zr", "1a", 0, 0, 0], ["Zr", "1a", 0.2447, 0, 0.7513], ["Zr", "1a", 0.4937, 0, 0.502], ["Zr", "1a", 0.7468, 0, 0.2444], ["Zr", "1b", 0.0025, 0.5, 0.5029], ["Zr", "1b", 0.2459, 0.5, 0.2448], ["Zr", "1b", 0.4996, 0.5, 0.0021], ["Zr", "1b", 0.7549, 0.5, 0.7538], ["Co", "1a", 0.1859, 0, 0.5647], ["Co", "1a", 0.6864, 0, 0.0623], ["Co", "1a", 0.9391, 0, 0.8149], ["Co", "1b", 0.1863, 0.5, 0.0615], ["Rh", "1a", 0.4328, 0, 0.3093], ["Rh", "1b", 0.4362, 0.5, 0.8144], ["Rh", "1b", 0.6861, 0.5, 0.5653], ["Rh", "1b", 0.9358, 0.5, 0.3094], ["Bi", "1a", 0.1234, 0, 0.3794], ["Bi", "1a", 0.3713, 0, 0.1192], ["Bi", "1a", 0.6326, 0, 0.8786], ["Bi", "1a", 0.8813, 0, 0.6295], ["Bi", "1b", 0.119, 0.5, 0.8779], ["Bi", "1b", 0.3662, 0.5, 0.625], ["Bi", "1b", 0.6236, 0.5, 0.3753], ["Bi", "1b", 0.8724, 0.5, 0.119]], "relaxed_in": "r²SCAN", "starting_structure": "a calculated one from the Open Quantum Materials Database"}, "values": {"sites": {"Zr1": {"Vzz_1e21_V_per_m2": -0.27, "asymmetry": 0.87, "isotope": "91Zr", "quadrupole_coupling_size_MHz": 1.17, "highest_NQR_line_MHz": 0.315}, "Zr2": {"Vzz_1e21_V_per_m2": 0.74, "asymmetry": 0.35, "isotope": "91Zr", "quadrupole_coupling_size_MHz": 3.14, "highest_NQR_line_MHz": 0.922}, "Zr3": {"Vzz_1e21_V_per_m2": 0.43, "asymmetry": 0.82, "isotope": "91Zr", "quadrupole_coupling_size_MHz": 1.81, "highest_NQR_line_MHz": 0.493}, "Zr4": {"Vzz_1e21_V_per_m2": 0.35, "asymmetry": 0.52, "isotope": "91Zr", "quadrupole_coupling_size_MHz": 1.47, "highest_NQR_line_MHz": 0.42}, "Zr5": {"Vzz_1e21_V_per_m2": 0.55, "asymmetry": 0.53, "isotope": "91Zr", "quadrupole_coupling_size_MHz": 2.33, "highest_NQR_line_MHz": 0.666}, "Zr6": {"Vzz_1e21_V_per_m2": 0.45, "asymmetry": 0.62, "isotope": "91Zr", "quadrupole_coupling_size_MHz": 1.93, "highest_NQR_line_MHz": 0.543}, "Zr7": {"Vzz_1e21_V_per_m2": -0.54, "asymmetry": 0.55, "isotope": "91Zr", "quadrupole_coupling_size_MHz": 2.31, "highest_NQR_line_MHz": 0.657}, "Zr8": {"Vzz_1e21_V_per_m2": -0.66, "asymmetry": 0.22, "isotope": "91Zr", "quadrupole_coupling_size_MHz": 2.83, "highest_NQR_line_MHz": 0.84}, "Co1": {"Vzz_1e21_V_per_m2": -0.161, "asymmetry": 0.94, "isotope": "59Co", "quadrupole_coupling_size_MHz": 1.63, "highest_NQR_line_MHz": 0.316}, "Co2": {"Vzz_1e21_V_per_m2": -0.91, "asymmetry": 0.19, "isotope": "59Co", "quadrupole_coupling_size_MHz": 9.27, "highest_NQR_line_MHz": 1.98}, "Co3": {"Vzz_1e21_V_per_m2": 0.2, "asymmetry": 0.8, "isotope": "59Co", "quadrupole_coupling_size_MHz": 2.03, "highest_NQR_line_MHz": 0.404}, "Co4": {"Vzz_1e21_V_per_m2": -0.84, "asymmetry": 0.07, "isotope": "59Co", "quadrupole_coupling_size_MHz": 8.51, "highest_NQR_line_MHz": 1.82}, "Rh1": {"Vzz_1e21_V_per_m2": 0.99, "asymmetry": 0.41}, "Rh2": {"Vzz_1e21_V_per_m2": -0.29, "asymmetry": 0.27}, "Rh3": {"Vzz_1e21_V_per_m2": 0.146, "asymmetry": 0.64}, "Rh4": {"Vzz_1e21_V_per_m2": 0.86, "asymmetry": 0.43}, "Bi1": {"Vzz_1e21_V_per_m2": 5.3, "asymmetry": 0.02, "Vzz_axis": "towards a neighbouring Co", "isotope": "209Bi", "quadrupole_coupling_size_MHz": 54.1, "highest_NQR_line_MHz": 9.01}, "Bi2": {"Vzz_1e21_V_per_m2": -3.33, "asymmetry": 0.54, "Vzz_axis": "towards a neighbouring Rh", "isotope": "209Bi", "quadrupole_coupling_size_MHz": 34.0, "highest_NQR_line_MHz": 5.53}, "Bi3": {"Vzz_1e21_V_per_m2": 2.63, "asymmetry": 0.13, "Vzz_axis": "along a", "isotope": "209Bi", "quadrupole_coupling_size_MHz": 26.8, "highest_NQR_line_MHz": 4.46}, "Bi4": {"Vzz_1e21_V_per_m2": 2.98, "asymmetry": 0.56, "Vzz_axis": "at 52° to its shortest bond (to Co)", "isotope": "209Bi", "quadrupole_coupling_size_MHz": 30.4, "highest_NQR_line_MHz": 4.93}, "Bi5": {"Vzz_1e21_V_per_m2": 3.12, "asymmetry": 0.85, "Vzz_axis": "along b", "isotope": "209Bi", "quadrupole_coupling_size_MHz": 31.9, "highest_NQR_line_MHz": 4.98}, "Bi6": {"Vzz_1e21_V_per_m2": -3.69, "asymmetry": 0.35, "Vzz_axis": "at 84° to its shortest bond (to Co)", "isotope": "209Bi", "quadrupole_coupling_size_MHz": 37.7, "highest_NQR_line_MHz": 6.22}, "Bi7": {"Vzz_1e21_V_per_m2": 3.06, "asymmetry": 0.21, "Vzz_axis": "towards a neighbouring Rh", "isotope": "209Bi", "quadrupole_coupling_size_MHz": 31.2, "highest_NQR_line_MHz": 5.18}, "Bi8": {"Vzz_1e21_V_per_m2": -1.65, "asymmetry": 0.51, "Vzz_axis": "towards a neighbouring Rh", "isotope": "209Bi", "quadrupole_coupling_size_MHz": 16.9, "highest_NQR_line_MHz": 2.75}}}, "ground_state": {"method": "r²SCAN", "program": "dft", "energy_above_hull_meV_per_atom": 10, "magnetic_order": "none"}, "notes_on_the_results": {"notes": ["By Löwdin's projections, Bi1's p orbital along the axis of Vzz holds 1.22 electrons, and the two across it 1.23 each on average; Bi2's p orbital along the axis of Vzz holds 1.24 electrons, and the two across it 1.24 each on average; Bi6's p orbital along the axis of Vzz holds 1.23 electrons, and the two across it 1.23 each on average. These counts move charge from anions to cations, so they compare only between sites with like neighbours, and to about 0.03 electron. In our tests an imbalance of under 0.2 electron followed the gradient poorly.", "Where the asymmetry is near 1, Vzz's sign and axis say little.", "The remaining notes are on the crystal's structure and ground state.", "Spin–orbit coupling narrows the gap in r²SCAN little, if at all. In our tests on such compounds of Pb, Bi or Po, that gap was typically 20 to 30% narrower than HSE06's, which may itself be too wide."]}, "run_times": {"this_property": ["r²SCAN single point with electric field gradients (24 atoms, 84 k-points, 800 eV cutoff): 2.0 min on 16 vCPUs (AMD EPYC).", "r²SCAN single point (24 atoms, 84 k-points): 1.8 min on 16 vCPUs (AMD EPYC).", "Together these used 61 vCPU-minutes."]}}